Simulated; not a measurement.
{"formula": "Ag4HgGe2S7", "space_group": "Cc", "property": "point defect", "of": {"defect": "Hg on Ge's site", "site": ["Ge", "4a", 0.3487, 0.3291, 0.7844]}, "method": {"name": "HSE06 supercell at one k-point, with the atoms held where r²SCAN left them after a search in PBEsol, and corrected for its size", "program": "VASP 6.6.1, with our DFT code for the band gap and the permittivities, and pydefect 0.10.1 for the correction", "known_error": "This sort of defect wasn't checked systematically, but donors' levels deeper than 0.1 eV were 0.3 eV from measured ones on average, and anion vacancies' 0.5 eV."}, "notes": ["This Hg has no valence electron left to give once the defect's charge is −2, so at 0 the further holes are on the host's atoms, some of which may have formed a new bond. Only the nearest neighbours are listed, so longer bonds may be left out.", "The remaining notes are on the crystal's structure and ground state.", "r²SCAN puts Cu's and Ag's filled d levels too high, so such a compound's gap is typically 0.6 to 1.1 eV too narrow, and can close."], "structure": {"cell": {"a": 17.621, "b": 6.818, "c": 10.585, "beta": 92.79}, "sites": [["Ag", "4a", 0, 0.1067, 0], ["Ag", "4a", 0.0644, 0.2815, 0.3645], ["Ag", "4a", 0.2144, 0.3136, 0.0716], ["Ag", "4a", 0.2775, 0.1711, 0.4555], ["Hg", "4a", 0.4293, 0.1648, 0.186], ["Ge", "4a", 0.1385, 0.179, 0.7119], ["Ge", "4a", 0.3487, 0.3291, 0.7844], ["S", "4a", 0.0495, 0.3299, 0.8215], ["S", "4a", 0.1074, 0.1254, 0.1683], ["S", "4a", 0.1638, 0.3384, 0.5404], ["S", "4a", 0.2439, 0.1703, 0.8556], ["S", "4a", 0.3147, 0.3594, 0.2522], ["S", "4a", 0.3902, 0.1855, 0.6122], ["S", "4a", 0.4342, 0.2882, 0.9418]], "relaxed_in": "r²SCAN", "starting_structure": "a calculated one from the Materials Project"}, "values": {"host_band_gap_eV": 1.62, "stable_charges": [1, 0, -2], "transition_levels": [{"charges": "+1/0", "above_valence_band_eV": 0.26, "below_conduction_band_eV": 1.37}, {"charges": "0/-2", "above_valence_band_eV": 0.63, "below_conduction_band_eV": 0.99}]}, "ground_state": {"method": "r²SCAN", "program": "our DFT code", "energy_above_hull_meV_per_atom": 3, "magnetic_order": "none"}, "notes_on_the_results": {"notes": ["Charges from +2 to −2 were calculated, in a supercell of 84 atoms whose images lie 10.6 Å apart. There, at one mean-value k-point, away from Γ, VASP relaxed 16 defect structures with PBEsol, and then, with r²SCAN, the best at each charge that the defect held. A relaxation stops, often at its first step in the second functional, once it is predicted to gain under 4 meV more in the first or 8 meV in the second, and that gain is counted. One that runs out of steps may have up to 50 meV left. The size correction (after Kumagai and Oba) uses a static permittivity of 11.6 to 14.5 by axis. Of two sites it is on the one that is lowest at a charge of −2, by 0.61 eV in PBEsol. Its other charges were started only there, and on another site its levels may differ.", "VASP then ran HSE06 on five of the defect's structures and on the perfect cell, with the atoms held. Those are the states that were stable in r²SCAN or might become so, and the hybrid hasn't tested any other charge. The valence-band top is the perfect cell's highest level, moved by r²SCAN's step from its k-point to the true top, and the gap of 1.6 eV is HSE06's by our DFT code. These values leave out spin–orbit coupling, which hardly changes the ground state's gap.", "As the Fermi level rises through the gap, the defect's charge goes from +1 to 0, then −2. (+1/0) lies 0.26 eV above the valence-band top and 1.37 eV below the conduction-band bottom. (0/−2) lies 0.63 eV above the valence-band top and 0.99 eV below the conduction-band bottom. It takes more than one electron at once (negative U), and there the charge −1 lies 0.13 eV higher.", "Counting from the valence-band top, the study from r²SCAN's energies, in the same gap, has (0/−2) at 0.59 eV.", "At a charge of −2, it has 4 S at 2.45 to 2.67 Å, where Ge had 4 S at 2.21 to 2.30 Å, and lies 0.4 Å off the site. At a charge of 0, it has 3 S at 2.35 to 2.83 Å, where Ge had 4 S at 2.21 to 2.30 Å (of which 1 S is now 2.95 Å away), and lies 1.3 Å off the site, and 3 S atoms have moved 0.7 to 0.9 Å off their sites. At a charge of +1, with one unpaired electron and 67% of the atoms' spin on two S and one Ag, it has 2 S at 2.34 to 2.39 Å, where Ge had 4 S at 2.21 to 2.30 Å (of which 2 S are now 2.87 to 3.18 Å away), and lies 1.2 Å off the site, and one S atom has moved 1.1 Å off its site."]}, "run_times": {"this_property": ["Our DFT code, HSE06 single point with band energies (28 atoms, 30 k-points, bands at 3 k-points): 9.1 min on 32 vCPUs (AMD EPYC).", "Our DFT code, r²SCAN single point with band energies (28 atoms, 30 k-points, bands at 4 k-points): 18 s on 16 vCPUs (AMD EPYC).", "Our DFT code, r²SCAN DFPT Γ-point phonons, permittivity and Born charges with their ground state (28 atoms, 45 k-points, 144-point k-mesh for the density and further k-points of its own for the field's response): 14 min on 16 vCPUs (AMD EPYC).", "Our DFT code, r²SCAN DFPT Γ-point phonons with their ground state (28 atoms, 162 k-points): 23 min on 16 vCPUs (AMD EPYC).", "pydefect, finite-size charge corrections, 23 runs: 2 to 7 s each on 4 vCPUs, summing to 65 s.", "Its runs, timed or not, include those on the perfect crystal, and the semilocal search for the defect's structures."]}}